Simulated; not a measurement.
{"formula": "MgZnPtO4", "space_group": "Imma", "property": "spin–orbit splittings at the band edges", "method": {"name": "r²SCAN with spin–orbit coupling", "program": "dft", "known_error": "In our tests on 11 semiconductors with no atom heavier than tellurium, r²SCAN's split-off energies were typically 5% under the measured ones (in Carrier and Wei, arXiv:cond-mat/0403409), while its gaps are usually too narrow, and its spin splittings have had only one test against measurement (Sakano et al., arXiv:1205.3005)."}, "notes": ["The bands, and so the gap, were made self-consistent with spin–orbit coupling, with no atom moved.", "The crystal has an inversion, which with time reversal keeps every level twofold, so no band's spins are split.", "Coordinates of k are in the reciprocal axes of the conventional cell.", "The remaining notes are on the crystal's structure and ground state.", "The gap of an oxide of Zn, Cd, In or tetravalent Sn in r²SCAN is often half the real one."], "values": {"r²SCAN_gap_without_the_coupling_eV": 1.36, "r²SCAN_gap_with_the_coupling_eV": 1.43, "valence_top_at": "zone-boundary point k = (0, 0, 1)", "conduction_bottom_at": "zone-boundary point k = (0, 0, 1)", "valence_spin_splitting_meV": 0, "valence_spin_splitting_coefficient_α_eV_Å": 0, "conduction_spin_splitting_meV": 0, "conduction_spin_splitting_coefficient_α_eV_Å": 0}, "structure": {"cell": {"a": 5.913, "b": 6.125, "c": 8.488}, "sites": [["Mg", "4c", 0.25, 0.25, 0.25], ["Zn", "4e", 0, 0.25, 0.6479], ["Pt", "4a", 0, 0, 0], ["O", "8h", 0, 0.0215, 0.2384], ["O", "8i", 0.2263, 0.25, 0.0025]], "relaxed_in": "r²SCAN", "starting_structure": "a calculated one from the Alexandria database"}, "ground_state": {"method": "r²SCAN", "program": "dft", "energy_above_hull_meV_per_atom": 0, "magnetic_order": "none"}, "notes_on_the_results": {"notes": ["Without the coupling, neither edge is a threefold level that lies clear of the other bands, so no split-off energy is given."]}, "run_times": {"this_property": ["r²SCAN+SOC single point with band energies (14 atoms, 4×4×4 k-mesh, with a search for the band edges over many further k-points): 7 s on 16 vCPUs (AMD EPYC)."]}}